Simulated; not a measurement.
{"series": "A molecule breaks one of a surface atom's bonds (the etchant: H₂O; the proton's relay: none; the surface: β-Si₃N₄(0001) with 6.0 NH₂ and 6.0 NH per nm²; the site: 1; the bond: to *N (a back bond); the atom's bonds to the solid: 3)", "what_changes": "the atom's end groups", "about": "These values are gathered from the members' own records, and the series may have further members that aren't given here. A pair of members is compared in the methods that have both. The methods disagree on it if two put it in opposite orders, each by more than any stated margin, and it's otherwise too close to tell if one is within that margin. Signs are counted likewise. A percentage is null where the mean size is within the margin. Agreement between methods doesn't show that they're right.", "quantities": [{"quantity": "the barrier from the lowest earlier minimum on the surface to the saddle, in eV", "methods_and_checks": ["Plane-wave PAW DFT on slabs in the DFT code, with no zero-point terms. A learned potential proposed the structures, r²SCAN+rVV10 converged them, and any other method is a single point on those. Where 17 saddles from the same search were set against experiments, mostly for small molecules on silicon and metals, r²SCAN+rVV10's energy from the gas was off by 0.38 eV on average (70% of their mean size), and too low in 16. Against seven measured activation energies of eliminations from silanes, halodisilanes and germanes in the gas, r²SCAN+rVV10 with zero-point terms was off by 0.18 eV on average (8%), and missed our mark on the changes between like reactions (0.28 eV off, or about 100% of their mean size). On those molecules ωB97M-V (7%) and CCSD(T) (5%) met our marks. The highest step of one atom's removal didn't predict the measured activation energies of eight whole etches of Si and SiO₂, and missed our mark. Three of those, all by halogens or their atoms, had a stage for which no path to a stable product was found, and the other five were off by 0.8 eV on average (about 80%). RPBE has no dispersion term, so can put a state that dispersion binds, as it does a large adsorbed molecule, far too high. The methods' agreement is therefore also counted without it. A value “on a cluster” is a hybrid's on the slab, corrected to the named method on a cluster that is cut from it, and so isn't independent of that hybrid's."], "members": [{"member": "(NH₂)", "note": "Its own record lists a doubt. Its saddle is very loose, or another motion's.", "r²SCAN+rVV10": 2.29, "CCSD(T) on a cluster": 2.46, "HSE06-D3(BJ)": 2.35, "rev-vdW-DF2": 2.16, "RPBE": 2.34, "ωB97M-V": 2.41}, {"member": "F", "note": "Its own record lists a doubt.", "r²SCAN+rVV10": 1.73, "CCSD(T) on a cluster": 1.87, "HSE06-D3(BJ)": 1.82, "rev-vdW-DF2": 1.66, "RPBE": 1.82, "ωB97M-V": 1.8}], "agreement": {"margin": 0.03, "all methods but CCSD(T) on a cluster and RPBE": {"on_each_member's_sign": {"agree": 2, "disagree": 0}, "on_each_pair's_order": {"agree": 1, "disagree": 0}}, "all methods": {"on_each_member's_sign": {"agree": 2, "disagree": 0}, "on_each_pair's_order": {"agree": 1, "disagree": 0}}, "HSE06-D3(BJ) against r²SCAN+rVV10": {"on_each_member's_sign": {"agree": 2, "disagree": 0}, "on_each_pair's_order": {"agree": 1, "disagree": 0}, "mean_difference": 0.075, "mean_absolute_difference_as_percent_of_the_mean_size": 3.7, "mean_absolute_difference_in_changes_between_members_as_percent_of_their_mean_size": 5.4}, "rev-vdW-DF2 against r²SCAN+rVV10": {"on_each_member's_sign": {"agree": 2, "disagree": 0}, "on_each_pair's_order": {"agree": 1, "disagree": 0}, "mean_difference": -0.1, "mean_absolute_difference_as_percent_of_the_mean_size": 5.0, "mean_absolute_difference_in_changes_between_members_as_percent_of_their_mean_size": 10.7}, "ωB97M-V against r²SCAN+rVV10": {"on_each_member's_sign": {"agree": 2, "disagree": 0}, "on_each_pair's_order": {"agree": 1, "disagree": 0}, "mean_difference": 0.095, "mean_absolute_difference_as_percent_of_the_mean_size": 4.7, "mean_absolute_difference_in_changes_between_members_as_percent_of_their_mean_size": 8.9}, "CCSD(T) on a cluster against r²SCAN+rVV10": {"on_each_member's_sign": {"agree": 2, "disagree": 0}, "on_each_pair's_order": {"agree": 1, "disagree": 0}, "mean_difference": 0.155, "mean_absolute_difference_as_percent_of_the_mean_size": 7.7, "mean_absolute_difference_in_changes_between_members_as_percent_of_their_mean_size": 5.4}, "RPBE against r²SCAN+rVV10": {"on_each_member's_sign": {"agree": 2, "disagree": 0}, "on_each_pair's_order": {"agree": 1, "disagree": 0}, "mean_difference": 0.07, "mean_absolute_difference_as_percent_of_the_mean_size": 3.5, "mean_absolute_difference_in_changes_between_members_as_percent_of_their_mean_size": 7.1}}}, {"quantity": "the largest rise on the whole way from the reactants to the products, any desorption included, in eV", "methods_and_checks": ["Plane-wave PAW DFT on slabs in the DFT code, with no zero-point terms. A learned potential proposed the structures, r²SCAN+rVV10 converged them, and any other method is a single point on those. Where 17 saddles from the same search were set against experiments, mostly for small molecules on silicon and metals, r²SCAN+rVV10's energy from the gas was off by 0.38 eV on average (70% of their mean size), and too low in 16. Against seven measured activation energies of eliminations from silanes, halodisilanes and germanes in the gas, r²SCAN+rVV10 with zero-point terms was off by 0.18 eV on average (8%), and missed our mark on the changes between like reactions (0.28 eV off, or about 100% of their mean size). On those molecules ωB97M-V (7%) and CCSD(T) (5%) met our marks. The highest step of one atom's removal didn't predict the measured activation energies of eight whole etches of Si and SiO₂, and missed our mark. Three of those, all by halogens or their atoms, had a stage for which no path to a stable product was found, and the other five were off by 0.8 eV on average (about 80%). RPBE has no dispersion term, so can put a state that dispersion binds, as it does a large adsorbed molecule, far too high. The methods' agreement is therefore also counted without it. A value “on a cluster” is a hybrid's on the slab, corrected to the named method on a cluster that is cut from it, and so isn't independent of that hybrid's."], "members": [{"member": "(NH₂)", "note": "Its own record lists a doubt. Its saddle is very loose, or another motion's.", "r²SCAN+rVV10": 2.29, "CCSD(T) on a cluster": 2.46, "HSE06-D3(BJ)": 2.35, "rev-vdW-DF2": 2.16, "RPBE": 2.34, "ωB97M-V": 2.41}, {"member": "F", "note": "Its own record lists a doubt.", "r²SCAN+rVV10": 1.73, "CCSD(T) on a cluster": 1.87, "HSE06-D3(BJ)": 1.82, "rev-vdW-DF2": 1.66, "RPBE": 1.82, "ωB97M-V": 1.8}], "agreement": {"margin": 0.03, "all methods but CCSD(T) on a cluster and RPBE": {"on_each_member's_sign": {"agree": 2, "disagree": 0}, "on_each_pair's_order": {"agree": 1, "disagree": 0}}, "all methods": {"on_each_member's_sign": {"agree": 2, "disagree": 0}, "on_each_pair's_order": {"agree": 1, "disagree": 0}}, "HSE06-D3(BJ) against r²SCAN+rVV10": {"on_each_member's_sign": {"agree": 2, "disagree": 0}, "on_each_pair's_order": {"agree": 1, "disagree": 0}, "mean_difference": 0.075, "mean_absolute_difference_as_percent_of_the_mean_size": 3.7, "mean_absolute_difference_in_changes_between_members_as_percent_of_their_mean_size": 5.4}, "rev-vdW-DF2 against r²SCAN+rVV10": {"on_each_member's_sign": {"agree": 2, "disagree": 0}, "on_each_pair's_order": {"agree": 1, "disagree": 0}, "mean_difference": -0.1, "mean_absolute_difference_as_percent_of_the_mean_size": 5.0, "mean_absolute_difference_in_changes_between_members_as_percent_of_their_mean_size": 10.7}, "ωB97M-V against r²SCAN+rVV10": {"on_each_member's_sign": {"agree": 2, "disagree": 0}, "on_each_pair's_order": {"agree": 1, "disagree": 0}, "mean_difference": 0.095, "mean_absolute_difference_as_percent_of_the_mean_size": 4.7, "mean_absolute_difference_in_changes_between_members_as_percent_of_their_mean_size": 8.9}, "CCSD(T) on a cluster against r²SCAN+rVV10": {"on_each_member's_sign": {"agree": 2, "disagree": 0}, "on_each_pair's_order": {"agree": 1, "disagree": 0}, "mean_difference": 0.155, "mean_absolute_difference_as_percent_of_the_mean_size": 7.7, "mean_absolute_difference_in_changes_between_members_as_percent_of_their_mean_size": 5.4}, "RPBE against r²SCAN+rVV10": {"on_each_member's_sign": {"agree": 2, "disagree": 0}, "on_each_pair's_order": {"agree": 1, "disagree": 0}, "mean_difference": 0.07, "mean_absolute_difference_as_percent_of_the_mean_size": 3.5, "mean_absolute_difference_in_changes_between_members_as_percent_of_their_mean_size": 7.1}}}, {"quantity": "the saddle's energy from the gas, in eV", "methods_and_checks": ["Plane-wave PAW DFT on slabs in the DFT code, with no zero-point terms. A learned potential proposed the structures, r²SCAN+rVV10 converged them, and any other method is a single point on those. Where 17 saddles from the same search were set against experiments, mostly for small molecules on silicon and metals, r²SCAN+rVV10's energy from the gas was off by 0.38 eV on average (70% of their mean size), and too low in 16. Against seven measured activation energies of eliminations from silanes, halodisilanes and germanes in the gas, r²SCAN+rVV10 with zero-point terms was off by 0.18 eV on average (8%), and missed our mark on the changes between like reactions (0.28 eV off, or about 100% of their mean size). On those molecules ωB97M-V (7%) and CCSD(T) (5%) met our marks. The highest step of one atom's removal didn't predict the measured activation energies of eight whole etches of Si and SiO₂, and missed our mark. Three of those, all by halogens or their atoms, had a stage for which no path to a stable product was found, and the other five were off by 0.8 eV on average (about 80%). RPBE has no dispersion term, so can put a state that dispersion binds, as it does a large adsorbed molecule, far too high. The methods' agreement is therefore also counted without it. A value “on a cluster” is a hybrid's on the slab, corrected to the named method on a cluster that is cut from it, and so isn't independent of that hybrid's."], "members": [{"member": "(NH₂)", "note": "Its own record lists a doubt. Its saddle is very loose, or another motion's.", "r²SCAN+rVV10": 1.72, "CCSD(T) on a cluster": 1.96, "HSE06-D3(BJ)": 1.85, "rev-vdW-DF2": 1.69, "RPBE": 2.25, "ωB97M-V": 1.91}, {"member": "F", "note": "Its own record lists a doubt.", "r²SCAN+rVV10": 1.19, "CCSD(T) on a cluster": 1.4, "HSE06-D3(BJ)": 1.33, "rev-vdW-DF2": 1.21, "RPBE": 1.75, "ωB97M-V": 1.33}], "agreement": {"margin": 0.03, "all methods but CCSD(T) on a cluster and RPBE": {"on_each_member's_sign": {"agree": 2, "disagree": 0}, "on_each_pair's_order": {"agree": 1, "disagree": 0}}, "all methods": {"on_each_member's_sign": {"agree": 2, "disagree": 0}, "on_each_pair's_order": {"agree": 1, "disagree": 0}}, "HSE06-D3(BJ) against r²SCAN+rVV10": {"on_each_member's_sign": {"agree": 2, "disagree": 0}, "on_each_pair's_order": {"agree": 1, "disagree": 0}, "mean_difference": 0.135, "mean_absolute_difference_as_percent_of_the_mean_size": 9.3, "mean_absolute_difference_in_changes_between_members_as_percent_of_their_mean_size": 1.9}, "rev-vdW-DF2 against r²SCAN+rVV10": {"on_each_member's_sign": {"agree": 2, "disagree": 0}, "on_each_pair's_order": {"agree": 1, "disagree": 0}, "mean_difference": -0.005, "mean_absolute_difference_as_percent_of_the_mean_size": 1.7, "mean_absolute_difference_in_changes_between_members_as_percent_of_their_mean_size": 9.4}, "ωB97M-V against r²SCAN+rVV10": {"on_each_member's_sign": {"agree": 2, "disagree": 0}, "on_each_pair's_order": {"agree": 1, "disagree": 0}, "mean_difference": 0.165, "mean_absolute_difference_as_percent_of_the_mean_size": 11.3, "mean_absolute_difference_in_changes_between_members_as_percent_of_their_mean_size": 9.4}, "CCSD(T) on a cluster against r²SCAN+rVV10": {"on_each_member's_sign": {"agree": 2, "disagree": 0}, "on_each_pair's_order": {"agree": 1, "disagree": 0}, "mean_difference": 0.225, "mean_absolute_difference_as_percent_of_the_mean_size": 15.5, "mean_absolute_difference_in_changes_between_members_as_percent_of_their_mean_size": 5.7}, "RPBE against r²SCAN+rVV10": {"on_each_member's_sign": {"agree": 2, "disagree": 0}, "on_each_pair's_order": {"agree": 1, "disagree": 0}, "mean_difference": 0.545, "mean_absolute_difference_as_percent_of_the_mean_size": 37.5, "mean_absolute_difference_in_changes_between_members_as_percent_of_their_mean_size": 5.7}}}, {"quantity": "the adsorption energy, in eV", "methods_and_checks": ["Plane-wave PAW DFT on slabs in the DFT code, with no zero-point terms. A learned potential proposed the structures, r²SCAN+rVV10 converged them, and any other method is a single point on those. Where 17 saddles from the same search were set against experiments, mostly for small molecules on silicon and metals, r²SCAN+rVV10's energy from the gas was off by 0.38 eV on average (70% of their mean size), and too low in 16. Against seven measured activation energies of eliminations from silanes, halodisilanes and germanes in the gas, r²SCAN+rVV10 with zero-point terms was off by 0.18 eV on average (8%), and missed our mark on the changes between like reactions (0.28 eV off, or about 100% of their mean size). On those molecules ωB97M-V (7%) and CCSD(T) (5%) met our marks. The highest step of one atom's removal didn't predict the measured activation energies of eight whole etches of Si and SiO₂, and missed our mark. Three of those, all by halogens or their atoms, had a stage for which no path to a stable product was found, and the other five were off by 0.8 eV on average (about 80%). RPBE has no dispersion term, so can put a state that dispersion binds, as it does a large adsorbed molecule, far too high. The methods' agreement is therefore also counted without it. A value “on a cluster” is a hybrid's on the slab, corrected to the named method on a cluster that is cut from it, and so isn't independent of that hybrid's."], "members": [{"member": "(NH₂)", "note": "Its own record lists a doubt.", "r²SCAN+rVV10": -0.57, "CCSD(T) on a cluster": -0.5, "HSE06-D3(BJ)": -0.5, "rev-vdW-DF2": -0.47, "RPBE": -0.08, "ωB97M-V": -0.5}, {"member": "F", "note": "Its own record lists a doubt.", "r²SCAN+rVV10": -0.54, "CCSD(T) on a cluster": -0.47, "HSE06-D3(BJ)": -0.48, "rev-vdW-DF2": -0.45, "RPBE": -0.06, "ωB97M-V": -0.48}], "agreement": {"margin": 0.03, "all methods but CCSD(T) on a cluster and RPBE": {"on_each_member's_sign": {"agree": 2, "disagree": 0}, "on_each_pair's_order": {"agree": 0, "disagree": 0, "too_close_to_tell": 1}}, "all methods": {"on_each_member's_sign": {"agree": 2, "disagree": 0}, "on_each_pair's_order": {"agree": 0, "disagree": 0, "too_close_to_tell": 1}}, "HSE06-D3(BJ) against r²SCAN+rVV10": {"on_each_member's_sign": {"agree": 2, "disagree": 0}, "on_each_pair's_order": {"agree": 0, "disagree": 0, "too_close_to_tell": 1}, "mean_difference": 0.065, "mean_absolute_difference_as_percent_of_the_mean_size": 11.7, "mean_absolute_difference_in_changes_between_members_as_percent_of_their_mean_size": null}, "rev-vdW-DF2 against r²SCAN+rVV10": {"on_each_member's_sign": {"agree": 2, "disagree": 0}, "on_each_pair's_order": {"agree": 0, "disagree": 0, "too_close_to_tell": 1}, "mean_difference": 0.095, "mean_absolute_difference_as_percent_of_the_mean_size": 17.1, "mean_absolute_difference_in_changes_between_members_as_percent_of_their_mean_size": null}, "ωB97M-V against r²SCAN+rVV10": {"on_each_member's_sign": {"agree": 2, "disagree": 0}, "on_each_pair's_order": {"agree": 0, "disagree": 0, "too_close_to_tell": 1}, "mean_difference": 0.065, "mean_absolute_difference_as_percent_of_the_mean_size": 11.7, "mean_absolute_difference_in_changes_between_members_as_percent_of_their_mean_size": null}, "CCSD(T) on a cluster against r²SCAN+rVV10": {"on_each_member's_sign": {"agree": 2, "disagree": 0}, "on_each_pair's_order": {"agree": 0, "disagree": 0, "too_close_to_tell": 1}, "mean_difference": 0.07, "mean_absolute_difference_as_percent_of_the_mean_size": 12.6, "mean_absolute_difference_in_changes_between_members_as_percent_of_their_mean_size": null}, "RPBE against r²SCAN+rVV10": {"on_each_member's_sign": {"agree": 2, "disagree": 0}, "on_each_pair's_order": {"agree": 0, "disagree": 0, "too_close_to_tell": 1}, "mean_difference": 0.485, "mean_absolute_difference_as_percent_of_the_mean_size": 87.4, "mean_absolute_difference_in_changes_between_members_as_percent_of_their_mean_size": null}}}, {"quantity": "the reaction energy, in eV", "methods_and_checks": ["Plane-wave PAW DFT on slabs in the DFT code, with no zero-point terms. A learned potential proposed the structures, r²SCAN+rVV10 converged them, and any other method is a single point on those. Where 17 saddles from the same search were set against experiments, mostly for small molecules on silicon and metals, r²SCAN+rVV10's energy from the gas was off by 0.38 eV on average (70% of their mean size), and too low in 16. Against seven measured activation energies of eliminations from silanes, halodisilanes and germanes in the gas, r²SCAN+rVV10 with zero-point terms was off by 0.18 eV on average (8%), and missed our mark on the changes between like reactions (0.28 eV off, or about 100% of their mean size). On those molecules ωB97M-V (7%) and CCSD(T) (5%) met our marks. The highest step of one atom's removal didn't predict the measured activation energies of eight whole etches of Si and SiO₂, and missed our mark. Three of those, all by halogens or their atoms, had a stage for which no path to a stable product was found, and the other five were off by 0.8 eV on average (about 80%). RPBE has no dispersion term, so can put a state that dispersion binds, as it does a large adsorbed molecule, far too high. The methods' agreement is therefore also counted without it. A value “on a cluster” is a hybrid's on the slab, corrected to the named method on a cluster that is cut from it, and so isn't independent of that hybrid's."], "members": [{"member": "(NH₂)", "note": "Its own record lists a doubt. It's to the lowest product found, which is at another bond or site than the path. The path's own is +0.90 eV in r²SCAN+rVV10.", "r²SCAN+rVV10": -0.06, "CCSD(T) on a cluster": 0.09, "HSE06-D3(BJ)": 0.12, "rev-vdW-DF2": 0.04, "RPBE": 0.41, "ωB97M-V": 0.05}, {"member": "F", "note": "Its own record lists a doubt. It's to the lowest product found, which is at another bond or site than the path. The path's own is +0.64 eV in r²SCAN+rVV10.", "r²SCAN+rVV10": -0.17, "CCSD(T) on a cluster": -0.01, "HSE06-D3(BJ)": -0.04, "rev-vdW-DF2": -0.08, "RPBE": 0.38, "ωB97M-V": -0.05}], "agreement": {"margin": 0.03, "all methods but CCSD(T) on a cluster and RPBE": {"on_each_member's_sign": {"agree": 1, "disagree": 1}, "on_each_pair's_order": {"agree": 1, "disagree": 0}}, "all methods": {"on_each_member's_sign": {"agree": 0, "disagree": 2}, "on_each_pair's_order": {"agree": 0, "disagree": 0, "too_close_to_tell": 1}}, "HSE06-D3(BJ) against r²SCAN+rVV10": {"on_each_member's_sign": {"agree": 1, "disagree": 1}, "on_each_pair's_order": {"agree": 1, "disagree": 0}, "mean_difference": 0.155, "mean_absolute_difference_as_percent_of_the_mean_size": 134.8, "mean_absolute_difference_in_changes_between_members_as_percent_of_their_mean_size": 45.5}, "rev-vdW-DF2 against r²SCAN+rVV10": {"on_each_member's_sign": {"agree": 1, "disagree": 1}, "on_each_pair's_order": {"agree": 1, "disagree": 0}, "mean_difference": 0.095, "mean_absolute_difference_as_percent_of_the_mean_size": 82.6, "mean_absolute_difference_in_changes_between_members_as_percent_of_their_mean_size": 9.1}, "ωB97M-V against r²SCAN+rVV10": {"on_each_member's_sign": {"agree": 1, "disagree": 1}, "on_each_pair's_order": {"agree": 1, "disagree": 0}, "mean_difference": 0.115, "mean_absolute_difference_as_percent_of_the_mean_size": 100.0, "mean_absolute_difference_in_changes_between_members_as_percent_of_their_mean_size": 9.1}, "CCSD(T) on a cluster against r²SCAN+rVV10": {"on_each_member's_sign": {"agree": 0, "disagree": 1, "too_close_to_tell": 1}, "on_each_pair's_order": {"agree": 1, "disagree": 0}, "mean_difference": 0.155, "mean_absolute_difference_as_percent_of_the_mean_size": 134.8, "mean_absolute_difference_in_changes_between_members_as_percent_of_their_mean_size": 9.1}, "RPBE against r²SCAN+rVV10": {"on_each_member's_sign": {"agree": 0, "disagree": 2}, "on_each_pair's_order": {"agree": 0, "disagree": 0, "too_close_to_tell": 1}, "mean_difference": 0.51, "mean_absolute_difference_as_percent_of_the_mean_size": 443.5, "mean_absolute_difference_in_changes_between_members_as_percent_of_their_mean_size": 72.7}}}]}